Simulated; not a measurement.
{"formula": "Sc4HfAu5", "space_group": "P4/mmm", "property": "a calculation that gave no result", "of": {"calculation": "magnetocrystalline anisotropy", "settings": {"functional": "r2SCAN", "self-consistent": false}}, "method": {"name": "magnetocrystalline anisotropy, for the crystal as relaxed in r²SCAN", "program": "dft"}, "caution": "The crystal's structure or ground state is in some doubt; see the notes after the results.", "structure": {"cell": {"a": 3.368, "c": 17.083}, "sites": [["Sc", "2g", 0, 0, 0.2013], ["Sc", "2g", 0, 0, 0.4004], ["Hf", "1a", 0, 0, 0], ["Au", "1d", 0.5, 0.5, 0.5], ["Au", "2h", 0.5, 0.5, 0.1008], ["Au", "2h", 0.5, 0.5, 0.3008]], "relaxed_in": "r²SCAN", "starting_structure": "a calculated one from the Alexandria database"}, "ground_state": {"method": "r²SCAN", "program": "dft", "energy_above_hull_meV_per_atom": 36, "magnetic_order": "ferromagnetic", "kind_of_order_is_decided_in_this_method": false}, "notes_on_the_results": {"notes": ["The anisotropy is not settled, since the spins' response to spin–orbit coupling could not be solved.", "The remaining notes are on the crystal's structure and ground state.", "The magnetic order is undecided, since the lowest states are too close to rank with confidence. DFT often gives a metal weak moments that the real one lacks, so this one's may not be real."]}, "run_times": {"this_calculation": ["r²SCAN single point with force-theorem magnetic anisotropy, stopped by an error (10 atoms, 363 k-points, spin-polarised): 46 s on 16 vCPUs (AMD EPYC)."]}}